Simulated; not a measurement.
{"material": "amorphous Hf₄₃Ti₃₁Zr₂₆ oxide", "family": "amorphous high-κ oxides", "design": {"base": "Hf", "second": "Ti", "second_percent": 31, "third": "Zr", "third_percent": 26, "fourth": null, "fourth_percent": 0, "nitrogen": 0}, "nominal_atomic_percent": {"Hf": 14.33, "O": 66.67, "Ti": 10.33, "Zr": 8.67}, "method": "One cell of this glass, which learned potentials quenched from the melt and DFT then relaxed. One cell's values scatter about the glass's. Springs kept the hot anions from pairing. So fast a quench leaves more disorder than a real glass has, and the composition may really crystallise or unmix. VASP then calculated the cells in r²SCAN+rVV10 at one k-point, without spin. A cell counts as relaxed if no force is over 0.15 eV/Å. A learned potential proposes how the ions follow a strain or a field, and directions in which it slides are pinned. That can leave one cell's modulus a fifth too high. The moduli are Voigt's averages, an upper bound. Neighbours are counted within 1.32 times the cation's usual distance to its three nearest anions, and their means are over the cations. The mean bond length averages each kind of bond's median. The formation energy is from the elements' crystals and molecules, whose runs had their own cutoff and k-meshes, with no correction. The electrons' responses are plain r²SCAN's. The spectrum is of independent electrons on a finer mesh, with the empty bands raised by HSE06's shift. Tauc's line is fitted where α is 30,000 to 200,000 per cm, and no gap is given where it ends well below the cells' lowest transitions. The index is at 633 nm, from ε∞ in a finite field, with that spectrum's dispersion.", "check_against_measurements": {"summary": "Against measurements on dense films and bulk glasses of oxides and oxynitrides, this method's mean error, and its root-mean-square error in a change, were: density 1% low and 5% (45 cases); Young's modulus 18% low and 21% (29 cases); index 1% high and 3% (34 cases); dielectric constant κ 3% low and 37% (76 cases); Tauc gap 13% low and 23% (31 cases, and 1 with no value). Over amorphous materials of all sorts, they were 1% high and 2% for 50 bond lengths, and 1% high and 13% for 53 coordination numbers. No formation energy or thermal conductivity was compared.", "properties": {"density": {"bar": "met", "least_change_taken_as_resolved": "12%"}, "Young's modulus": {"bar": "missed, with an error in a change of 21% (23% among films), against a bar of 11% and 64% for predicting no change", "least_change_taken_as_resolved": "26%"}, "refractive index": {"bar": "missed, with an error in a change of 4.1% among films, against a bar of 3.5% and 19% for predicting no change", "least_change_taken_as_resolved": "7%"}, "dielectric constant κ": {"bar": "missed, with an error in a change of 37% (45% among films), against a bar of 15% and 90% for predicting no change", "least_change_taken_as_resolved": "57%"}, "Tauc gap": {"bar": "missed, with an error in a change of 23%, against a bar of 9% and 39% for predicting no change", "least_change_taken_as_resolved": "26%"}, "mean bond length": {"bar": "missed, with an error in a change of 2.7% among films, against a bar of 2% and 22% for predicting no change", "least_change_taken_as_resolved": "4%"}, "mean coordination number": {"bar": "missed, with an error in a change of 13% (15% among films), against a bar of 10% and 69% for predicting no change", "least_change_taken_as_resolved": "17%"}}}, "atoms_in_the_cell": {"Hf": 15, "O": 68, "Ti": 10, "Zr": 9}, "density_g_per_cm3": 6.885, "youngs_modulus_gpa": 118.237, "mean_coordination": 6.118, "mean_bond_length_angstrom": 2.063, "formation_energy_ev_per_atom": -3.579, "bulk_modulus_gpa": 114.417, "shear_modulus_gpa": 44.525, "failures": [], "structure_from_the_learned_potential": {"cubic_cell_side_angstrom": 10.709, "positions_angstrom": {"Hf": [[0.092, 2.307, 2.916], [8.545, 1.676, 5.196], [4.164, 1.447, 9.994], [1.459, 9.972, 2.885], [2.608, 6.773, 1.481], [9.469, 8.419, 4.855], [0.042, 10.34, 7.838], [3.371, 4.446, 6.815], [3.363, 3.912, 3.081], [2.38, 4.463, 10.023], [6.209, 6.177, 1.983], [8.064, 4.828, 4.382], [7.834, 8.365, 10.03], [7.632, 0.865, 10.002], [6.27, 2.79, 2.197]], "O": [[10.221, 5.138, 7.498], [6.166, 9.166, 2.551], [8.174, 10.094, 0.586], [3.754, 4.407, 4.875], [3.472, 9.604, 2.885], [8.147, 6.854, 8.754], [9.746, 3.589, 4.44], [9.815, 7.986, 10.655], [4.131, 0.313, 8.272], [10.354, 2.828, 1.03], [0.486, 10.217, 9.818], [5.804, 8.219, 10.144], [6.017, 8.25, 7.315], [5.094, 2.903, 0.468], [8.839, 4.048, 9.284], [3.32, 8.489, 7.58], [8.426, 3.132, 6.86], [1.093, 1.407, 8.3], [7.568, 5.654, 6.208], [6.8, 4.988, 0.243], [1.439, 6.309, 10.557], [10.226, 1.264, 6.359], [1.496, 3.209, 6.537], [4.788, 6.006, 7.06], [4.326, 2.187, 3.196], [7.78, 7.253, 1.175], [3.181, 10.684, 0.281], [1.345, 3.817, 3.368], [0.486, 9.271, 4.37], [2.842, 4.801, 1.296], [2.343, 5.631, 8.263], [5.113, 3.004, 6.505], [4.405, 5.678, 9.972], [9.147, 8.799, 2.839], [1.88, 6.439, 3.278], [9.466, 6.395, 3.777], [5.197, 4.536, 2.474], [5.017, 10.168, 5.368], [3.831, 3.448, 8.819], [1.676, 10.313, 6.657], [2.489, 2.424, 0.077], [10.596, 7.061, 5.835], [8.276, 10.359, 4.829], [1.882, 5.723, 5.941], [6.234, 2.02, 9.009], [9.989, 5.583, 1.341], [6.424, 0.977, 3.233], [7.71, 2.233, 0.822], [6.65, 6.244, 3.924], [7.758, 4.325, 2.411], [6.96, 3.033, 4.542], [6.925, 0.999, 6.429], [9.211, 9.336, 6.851], [6.534, 4.485, 8.291], [7.594, 9.927, 8.679], [4.623, 7.55, 4.816], [1.294, 1.153, 4.137], [0.612, 8.162, 8.173], [9.437, 1.386, 9.139], [7.37, 8.231, 5.378], [5.698, 0.252, 0.121], [1.134, 8.381, 1.601], [3.369, 1.25, 5.819], [3.22, 8.138, 10.423], [0.659, 3.581, 9.516], [0.673, 0.659, 1.699], [9.076, 1.345, 3.232], [4.539, 7.303, 1.868]], "Ti": [[6.039, 6.909, 5.861], [0.826, 6.456, 7.309], [8.305, 5.304, 7.964], [3.575, 10.147, 6.887], [6.631, 2.792, 7.42], [4.906, 9.011, 3.89], [5.52, 4.25, 9.872], [7.368, 9.646, 6.677], [1.564, 1.457, 5.958], [9.569, 7.298, 1.653]], "Zr": [[4.534, 7.371, 8.658], [1.119, 8.315, 10.126], [0.61, 5.508, 4.386], [10.361, 2.979, 7.885], [0.752, 1.521, 10.439], [8.847, 4.131, 0.57], [7.901, 10.394, 2.611], [4.592, 9.379, 0.79], [5.21, 1.586, 4.956]]}}, "structure_relaxed_by_dft": {"cubic_cell_side_angstrom": 10.69, "positions_angstrom": {"Hf": [[0.081, 2.31, 2.898], [8.498, 1.643, 5.136], [4.164, 1.456, 10.005], [1.394, 9.999, 2.835], [2.577, 6.798, 1.513], [9.487, 8.342, 4.91], [0.043, 10.312, 7.791], [3.439, 4.34, 6.812], [3.365, 3.7, 2.932], [2.392, 4.498, 10.019], [6.212, 6.133, 2.0], [8.059, 4.801, 4.438], [7.752, 8.354, 10.002], [7.646, 0.859, 10.037], [6.313, 2.766, 2.211]], "O": [[10.247, 5.227, 7.35], [6.053, 9.204, 2.563], [8.158, 10.057, 0.631], [3.761, 3.798, 4.848], [3.348, 9.439, 2.784], [8.055, 6.897, 8.672], [9.691, 3.459, 4.39], [9.752, 7.957, 10.513], [4.145, 0.283, 8.3], [10.359, 2.904, 1.021], [0.45, 10.226, 9.779], [5.72, 8.225, 10.058], [5.932, 8.289, 7.258], [5.092, 2.926, 0.485], [8.926, 4.174, 9.278], [3.249, 8.462, 7.574], [8.44, 3.167, 6.799], [1.096, 1.407, 8.249], [7.512, 5.642, 6.227], [6.797, 4.981, 0.267], [1.417, 6.308, 10.551], [10.175, 1.228, 6.325], [1.402, 3.223, 6.491], [4.798, 5.936, 6.997], [4.339, 1.987, 3.005], [7.726, 7.275, 1.137], [3.154, 10.677, 0.277], [1.357, 3.828, 3.305], [0.344, 9.428, 4.305], [2.859, 4.847, 1.307], [2.448, 5.663, 8.245], [5.192, 3.046, 6.608], [4.411, 5.648, 9.954], [9.035, 8.635, 2.9], [1.81, 6.516, 3.293], [9.461, 6.283, 4.101], [5.179, 4.48, 2.545], [4.857, 10.237, 5.291], [3.804, 3.42, 8.795], [1.675, 10.288, 6.604], [2.492, 2.465, 0.133], [0.275, 7.233, 5.754], [8.239, 10.283, 4.856], [2.054, 5.623, 5.893], [6.238, 2.012, 9.056], [9.93, 5.651, 1.473], [6.513, 1.012, 3.341], [7.732, 2.282, 0.82], [6.631, 6.218, 3.952], [7.744, 4.349, 2.438], [6.882, 3.056, 4.539], [6.903, 0.989, 6.427], [9.203, 9.261, 6.867], [6.599, 4.455, 8.324], [7.58, 9.944, 8.674], [4.599, 7.551, 4.804], [1.394, 1.192, 4.066], [0.621, 8.156, 8.157], [9.4, 1.465, 9.139], [7.405, 8.174, 5.416], [5.697, 0.272, 0.175], [0.952, 8.374, 1.581], [3.347, 1.339, 5.984], [3.163, 8.123, 10.451], [0.708, 3.6, 9.441], [0.633, 0.687, 1.634], [9.105, 1.234, 3.206], [4.552, 7.235, 1.831]], "Ti": [[6.039, 6.904, 5.819], [0.965, 6.49, 7.254], [8.328, 5.339, 7.929], [3.568, 10.132, 6.896], [6.703, 2.737, 7.462], [4.779, 9.028, 3.883], [5.544, 4.237, 9.855], [7.356, 9.623, 6.676], [1.549, 1.462, 5.929], [9.595, 7.392, 1.558]], "Zr": [[4.467, 7.309, 8.601], [1.105, 8.335, 10.095], [0.679, 5.456, 4.426], [10.366, 3.011, 7.822], [0.744, 1.564, 10.386], [8.843, 4.18, 0.593], [7.851, 10.302, 2.677], [4.575, 9.351, 0.779], [5.099, 1.763, 4.938]]}}, "run_times": ["melt and quench on the learned potential PET-MAD-S 1.6 (with VASP's single points, to correct its pressure), 6 runs (96 to 102 atoms): 3,322 to 6,301 s each on 4 vCPUs (AMD EPYC, Intel Xeon).", "r²SCAN+rVV10 relaxation in VASP, 6 runs (96 to 102 atoms): 297 to 2,349 s each on 16 vCPUs (AMD EPYC, Intel Xeon).", "r²SCAN response to a field in VASP, 4 runs (96 to 99 atoms): 990 to 2,357 s each on 16 vCPUs (AMD EPYC).", "r²SCAN+rVV10 force constants in VASP, 4 runs (96 to 99 atoms): 445 to 1,026 s each on 16 vCPUs (AMD EPYC, Intel Xeon).", "r²SCAN+rVV10 elastic constants in VASP, 6 runs (96 to 102 atoms): 810 to 2,292 s each on 16 vCPUs (AMD EPYC, Intel Xeon).", "HSE06 levels in VASP, 4 runs (96 to 99 atoms): 178 to 332 s each on 16 vCPUs (AMD EPYC, Intel Xeon).", "r²SCAN optical spectrum in VASP, 4 runs (96 to 99 atoms): 481 to 951 s each on 16 vCPUs (AMD EPYC, Intel Xeon)."]}